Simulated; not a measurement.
{"fragment": "CH3CH(CH2)NCHCNC(CH2)CH2", "formula": "C8H11N2", "face": "δ-Ni₂Si(100)", "about": "Part of a network of reactions for the thermal atomic layer deposition of Ni2Si on itself. The slab was cut from the crystal at rev-vdW-DF2's lattice (a = 5.016, b = 3.715, c = 7.040 Å), and is 6.9 Å thick, with its lowest 44% of atoms held and Ni outermost. In rev-vdW-DF2 it had the lowest surface energy, by only 1 to 3%, of 57 endings of 9 low-index faces that aren't polar, each in its smallest cell, at chemical potentials midway between those of the film's equilibria with its two neighbouring solids. In rev-vdW-DF2's tests of this slab with Cl, CO and an adatom, a finer k-mesh than the energies' moved an energy of adsorption by up to 0.007 eV (0.5%), a wider cell (where the site was the same) by 0.009 eV (0.7%), and more held layers by 0.07 eV (5.0%), where the percentages are of those energies' mean size. The film is taken to be this form of the crystal, though it may grow in another, or be amorphous.", "method": "Plane-wave PAW DFT. rev-vdW-DF2 made the structures and vibrations, from starts that learned potentials proposed, and r²SCAN+rVV10, optB88-vdW and RPBE are single points on those structures. optB88-vdW is close kin to rev-vdW-DF2, so their agreement shows little, and RPBE has no dispersion, so it binds large fragments too weakly. A star marks what is adsorbed. Each fragment is alone in its cell on a clean face, where a film that grows is crowded and rough. Energies are electronic, with no zero-point energy unless they say so. The slab is Ni72Si36, with its lowest 48 atoms held, in a cell of 1.57 nm² by 25 Å, with a dipole correction. Its k-mesh is 2×2 shifted for structures and 2×2 shifted for energies, which are extrapolated from a Gaussian smearing of 0.2 eV. Each energy had a search for lower electronic states. rev-vdW-DF2's also tested for a magnet, and the other methods have spin only where it found one. Free molecules and solids were relaxed in rev-vdW-DF2 too, in cells and meshes of their own, and each method has one cutoff for them and the slab. Atoms count as bonded within 1.22 times the sum of their covalent radii plus 0.1 Å, and hollows of different stacking aren't told apart. Wavenumbers are with the slab held still, so by the reduced mass the stretch of a bond to one of its atoms is too low, by up to about half where that atom is much the lighter.", "search": "The learned potential PET-MAD relaxed 112 starts, which were made by docking it at random sites. It then tried 96 changes to the lowest. Another learned potential relaxed 144 more starts. DFT relaxed 4 of the proposed structures.", "known_errors": ["Against 9 binding energies of H, O and small molecules on Ru, Rh and Ir, derived from measurements, the mean absolute error was 0.33 eV (29% of the mean size) in rev-vdW-DF2, 0.49 (43%) in r²SCAN+rVV10, 0.33 (29%) in optB88-vdW and 0.29 (25%) in RPBE. In rev-vdW-DF2, all of them were too strong. RPBE's error is mostly that of NH₃ and two alkanes, which it binds too weakly or not at all. In rev-vdW-DF2, 7 differences between them of over 0.2 eV (0.61 on average) were 25% off, and 100% had the right sign. So rev-vdW-DF2 missed our pass mark (0.2 eV and 25%, with differences under 50% off and 85% right in sign). Trends between faces are barely tested. No measured case had a halogen, a precursor or a large ligand, or was on Mo or a compound.", "A random 75 early fragments were searched again, about three times as hard and from another seed. In rev-vdW-DF2 that found a state over 0.1 eV lower (3% of a mean formation energy) in 6 of them, by at most 0.8 eV. The larger ones among them had had about 50 to 65 starts on PET-MAD, where later ones have 112."], "first_starts_that_became_something_else_on_PET-MAD": {"cyclo[C(NC(CH2)2)CH2CH(CH3)NCH]*": 3, "cyclo[CH(CH3)CH2N(CHCNC(CH2)2)]*": 3, "cyclo[C(CH2)CH2C(CHNCH(CH2)(CH3))N]*": 2, "cyclo[C(CH2)CH2CH2CH(CH3)NCHCN]*": 1, "others": 4}, "formation_energy_eV": {"reaction": "8 CH4(g) + 2 NH3(g) → CH3CH(CH2)NCHCNC(CH2)CH2* + 13.5 H2(g)", "rev-vdW-DF2": 8.4, "r²SCAN+rVV10": 9.39, "optB88-vdW": 8.38, "RPBE": 11.9, "range": "3.52 eV, 37% of their mean size (1.01 eV without RPBE)", "signs": "agree"}, "in_rev-vdW-DF2": {"bonded": "C to 1 Ni (×5); N to 1 Ni; N to 1 Si", "bonds_to_the_slab_Å": {"C1–Ni(s)": [2.09], "C4–Ni(s)": [2.23], "C5–Ni(s)": [2.0], "N8–Ni(s)": [1.95], "C9–Ni(s)": [1.9], "N12–Si(s)": [1.84], "C15–Ni(s)": [1.96]}, "own_bonds_Å": {"C1–C4": 1.46, "C4–C5": 1.44, "C4–N8": 1.39, "N8–C9": 1.36, "C9–C10": 1.39, "C10–N12": 1.35, "N12–C13": 1.48, "C13–C15": 1.52, "C13–C18": 1.53}, "bader_charge_e": -1.33, "bader_charges_e": {"C1": -0.16, "C4": 0.34, "C5": -0.14, "N8": -1.11, "C9": 0.25, "C10": 0.47, "N12": -1.36, "C13": 0.34, "C15": -0.16, "C18": 0.01}, "work_function_eV": {"clean": 4.96, "with_it": 4.37}, "d_band_centre_of_the_bonded_atoms_when_clean_eV": -1.46, "largest_move_of_a_slab_atom_Å": 0.64, "poses_and_their_eV_above_it_on_the_structures_mesh": [["C to 1 Ni (×5); N to 1 Ni; N to 1 Si", 0.0], ["C to 1 Ni (×4); N to 1 Si", 0.28], ["C to 2 Ni; C to 1 Ni; N to 1 Ni (×2); C to 1 Ni and 1 Si; C to 1 Si", 0.36]], "structure_Å": "C1 0.00 0.00 1.65; H2 -0.89 0.41 2.15; H3 0.91 0.56 1.88; C4 0.11 -1.45 1.73; C5 -1.06 -2.26 1.94; H6 -1.87 -1.83 2.53; H7 -0.89 -3.34 2.07; N8 1.32 -2.07 1.46; C9 2.43 -1.35 1.13; C10 3.19 -0.55 1.98; H11 3.02 -0.57 3.06; N12 4.17 0.25 1.50; C13 5.06 0.95 2.46; H14 4.49 1.01 3.41; C15 5.35 2.36 1.97; H16 4.51 3.03 2.21; H17 6.27 2.76 2.44; C18 6.32 0.12 2.73; H19 6.98 0.14 1.85; H20 6.86 0.55 3.58; H21 6.07 -0.92 2.96; Ni(s) -0.09 0.55 -0.36; Ni(s) -1.37 -1.60 0.07; Ni(s) 1.67 -3.41 0.08; Ni(s) 3.01 -1.40 -0.68; Si(s) 4.33 0.54 -0.31; Ni(s) 5.54 2.54 0.04"}, "run_times": ["a search for a fragment's poses with the learned potential PET-MAD (129 atoms): 1,239 s on 16 vCPUs (AMD EPYC).", "relaxations with a learned potential, and not DFT (129 atoms): 23 s on one shared H100.", "rev-vdW-DF2 relaxation of a slab, 5 runs (108 to 129 atoms): 70 to 262 s each on 16 vCPUs (AMD EPYC).", "rev-vdW-DF2 single point on a slab, with a search for lower electronic states, 3 runs (108 to 129 atoms): 65 to 739 s each on 16 vCPUs (AMD EPYC).", "r²SCAN+rVV10 single point on a slab, with a search for lower electronic states, 2 runs (108 to 129 atoms): 248 to 272 s each on 16 vCPUs (AMD EPYC).", "optB88-vdW single point on a slab, with a search for lower electronic states, 2 runs (108 to 129 atoms): 59 to 76 s each on 16 vCPUs (AMD EPYC).", "RPBE single point on a slab, with a search for lower electronic states, 2 runs (108 to 129 atoms): 48 to 70 s each on 16 vCPUs (AMD EPYC).", "rev-vdW-DF2 force constants of an adsorbate by finite differences in the DFT code, 4 runs (129 atoms): 847 to 1,302 s each on 16 vCPUs (AMD EPYC)."]}